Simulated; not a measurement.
{"formula": "Cu2GaRuO4", "space_group": "P-3m1", "property": "magnetic ground state among collinear orders", "method": {"name": "r²SCAN", "program": "dft", "known_error": "On insulators without a U in our tests, it told rightly whether a magnet has a net moment or is an antiferromagnet in 124 of 135, missed measured ordered moments by 0.4 μB on average, and gave an order to 9 of 22 that really have none. Its competing phases and elements may have used any of our builds. Put on one zero, their energies agreed within 0.13 meV per atom in nine of ten, but about one magnetic run in fifty ended in another state."}, "notes": ["The moments are spins alone, and a site's is that within a sphere whose radius is about 0.4 of its atom's shortest bond. That holds only a third to three quarters of a 4d or 5d ion's spin.", "A label such as O2 counts that element's sites, in the structure's order.", "r²SCAN binds monovalent Cu in oxides too weakly against divalent Cu and the metal, by about 0.1 eV for each Cu atom in our test against measurement. So it makes Cu₂O unstable against CuO and Cu, though the real one is stable."], "caution": "Some of these results are doubtful; see the notes after them.", "values": {"magnetic_order": "ferromagnetic", "kind_of_order_is_decided_in_this_method": false, "net_moment_μB_per_formula_unit": 1.0, "magnetisation_T": 0.13, "site_moments_μB": {"Ru": 0.67, "O2": [0.09, 0.02]}, "list_of_orders_from_another_structure_or_filling": [{"order": "parallel spins", "energy_meV_per_magnetic_atom": 0}, {"order": "spins opposed in none of the Ru–Ru pairs at 2.95 Å and all at 11.73 Å", "energy_meV_per_magnetic_atom": 0.0}, {"order": "spins opposed in 1/3 of the Ru–Ru pairs at 2.95 Å and all at 11.73 Å", "energy_meV_per_magnetic_atom": 83}, {"order": "spins opposed in 1/3 of the Ru–Ru pairs at 2.95 Å and none at 11.73 Å", "energy_meV_per_magnetic_atom": 83}]}, "structure": {"cell": {"a": 2.982, "c": 11.625}, "sites": [["Cu", "2d", "1/3", "2/3", 0.246], ["Ga", "1a", 0, 0, 0], ["Ru", "1b", 0, 0, 0.5], ["O", "2d", "1/3", "2/3", 0.0864], ["O", "2d", "1/3", "2/3", 0.4036]], "relaxed_in": "r²SCAN", "starting_structure": "a calculated one from the Open Quantum Materials Database"}, "ground_state": {"method": "r²SCAN", "program": "dft", "energy_above_hull_meV_per_atom": 69}, "notes_on_the_results": {"notes": ["Opposed spins lay about as low or lower in the rougher runs, and that order may not have been relaxed in the structure by which parallel spins then gained, so the kind of order isn't decided.", "By their coarse meshes of k-points, the list's energies can be several meV off.", "The runs in the list of orders had another structure, spin state or filling of the orbitals than the ground state, so their energies don't measure the coupling of its spins.", "This is the lowest state found from 13 collinear starts. The list's distances and energies, per Ru, are from rougher runs with fewer k-points, on the structure to which parallel spins first relaxed. With the full k-points, and relaxed only where that promised a gain, the best other state of short period lies 15.1 meV per Ru higher. An order that turns over less often, as with two layers up and two down, or unevenly, as with one spin in four, lies closer to parallel spins, at +6.3 meV per Ru with the full k-points, but isn't counted as the best other state. The list leaves out further states.", "Parallel spins end 15.1 meV per Ru lower from a later start than from their first one, which may come from another structure, other moments or another filling of the orbitals.", "A distortion to a lower symmetry strains the crystal by up to 2.3% and shifts atoms by up to 0.07 Å, which is averaged out in the structure that is given. Before that averaging, Ru has 6 O at 2.04 to 2.07 Å.", "Without a U, the gap in r²SCAN of a compound with moments on an open d shell can be several times too narrow.", "The ground state leaves out spin–orbit coupling, which is strong on Ru, and can change or remove the moments, and with them the order and any gap."]}}